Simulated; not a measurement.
{"formula": "Au3InBi", "space_group": "P2_1/m", "property": "orbital make-up of the electronic states", "method": {"name": "r²SCAN, with Löwdin's projections of the states", "program": "our DFT code", "known_error": "In our tests on 61 crystals, our DFT code and VASP agreed within 0.05 eV on a centre and 1 point on a share nine times in ten, but another choice of orbitals often changes a share by 10 to 60% of itself, and typically moves a centre by 0.1 eV, or by 0.3 for an early metal's d and 0.7 for a metal's p."}, "notes": ["Our DFT code projects the states on free atoms' orbitals, made orthogonal by Löwdin's method, and our own script averages over energy, so counts and shares are approximate.", "A shell's centre is the mean energy of the middle 80% of its filled states, over all its element's atoms, and its marks are the means around their 10% and 90% points. Its count includes its share of the bonds, so a formally empty shell has one too.", "Energies are from the Fermi level, and states are counted down to −12 eV, or −17 for In 5s, In 5p, Bi 6s and Bi 6p. A shell may have gaps between its marks, so its centre is a mean and needn't be a level. Weight in a distant band can pull a mark far out, and the centre too.", "Densities of states are of both spins, and are converged to about 5%, except beside narrow peaks and in dips. Those at the Fermi level are averaged over about 0.1 eV, so beside a steep edge they take in its tail.", "The rest of the states lies in shells that aren't named, such as most elements' outer s, or in no orbital, as between the atoms. Most metals' empty p shells aren't projected on, so their neighbours' counts and shares take in part of that weight.", "These states are calculated without spin–orbit coupling, which would split Au 5d, Bi 6p and In 5p."], "values": {"filled_shells": {"Au 5d": {"electrons_per_atom": 9.7, "centre_eV": -4.57, "lower_mark_eV": -5.9, "upper_mark_eV": -3.1}, "In 5s": {"electrons_per_atom": 1.4, "centre_eV": -5.51, "lower_mark_eV": -8.0, "upper_mark_eV": -1.1}, "In 5p": {"electrons_per_atom": 2.1, "centre_eV": -3.61, "lower_mark_eV": -8.3, "upper_mark_eV": -0.6}, "Bi 6s": {"electrons_per_atom": 1.9, "centre_eV": -10.94, "lower_mark_eV": -12.1, "upper_mark_eV": -3.6}, "Bi 6p": {"electrons_per_atom": 3.1, "centre_eV": -3.53, "lower_mark_eV": -6.9, "upper_mark_eV": -0.5}}, "states_at_the_fermi_level_per_eV_per_atom": 0.38, "mean_states_per_eV_per_atom_in_ranges_from_the_fermi_level": {"−1.5 to 0 eV": 0.36, "−0.3 to 0 eV": 0.36, "0 to 0.3 eV": 0.38, "0 to 1.5 eV": 0.34}, "shares_at_the_fermi_level_percent": {"Bi 6p": 32, "In 5p": 22, "Au 5d": 14, "In 5s": 6, "Bi 6s": 2, "the rest": 23}, "states_at_the_fermi_level_per_eV_per_atom_of_its_element": {"Au 5d": 0.089, "In 5s": 0.11, "In 5p": 0.42, "Bi 6s": 0.035, "Bi 6p": 0.61}}, "structure": {"cell": {"a": 5.603, "b": 7.075, "c": 5.761, "beta": 104.3}, "sites": [["Au", "2e", 0.0104, 0.25, 0.2511], ["Au", "4f", 0.3224, 0.5503, 0.1443], ["In", "2e", 0.5789, 0.25, 0.4034], ["Bi", "2e", 0.1642, 0.25, 0.773]], "relaxed_in": "r²SCAN", "starting_structure": "a calculated one from the Alexandria database"}, "ground_state": {"method": "r²SCAN", "program": "our DFT code", "energy_above_hull_meV_per_atom": 68, "magnetic_order": "none"}, "notes_on_the_results": {"notes": ["Within 1.5 eV of the Fermi level the density of states, per eV and atom and averaged over about 0.1 eV, is highest (0.41) at the lower end of that range. Within 1.5 eV of the Fermi level it is lowest (0.27) at +0.60 eV."]}, "run_times": {"this_property": ["Our DFT code, r²SCAN single point with density of states (10 atoms, 245 k-points, 1,440-point k-mesh for the density of states): 39 s on 16 vCPUs (AMD EPYC)."]}}